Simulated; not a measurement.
{"formula": "Yb6Fe23", "space_group": "Fm-3m", "property": "magnetic ground state among collinear orders", "method": {"name": "r²SCAN", "program": "dft", "known_error": "On metals of V to Ni other than oxides and halides in our tests, it told rightly whether a magnet has a net moment or is an antiferromagnet in 82 of 96, made strong magnets' net moments 14% too large on average, and gave moments to 13 of 22 that have no magnetic order. Its competing phases and elements may have used any of our builds. Put on one zero, their energies agreed within 0.13 meV per atom in nine of ten, but about one magnetic run in fifty ended in another state."}, "notes": ["The moments are spins alone, and a site's is that within a sphere whose radius is about 0.4 of its atom's shortest bond.", "A label such as Fe1 counts that element's sites, in the structure's order.", "The values with spin–orbit coupling rest on a further run, with no atom moved and the spins started along c. All the others leave it out.", "Moments that are too large can reverse the polarisation's sign, as they do in iron.", "r²SCAN binds trivalent Yb too weakly, by about 0.6 eV for each Yb atom beyond its usual error, and divalent YbCl₂ by 0.4, in our tests against measurement. It also puts Yb's filled 4f levels too high, which narrows the gap of a compound of divalent Yb or closes it. r²SCAN puts the magnetic metals Cr, Fe and Co too low in energy beside many of their compounds, so one that has been made can seem unstable, most of all where that element is among its competing phases.", "In our tests r²SCAN made most magnetic metals' net moments too large, a few by over half. A weak moment can be several times too large, and even a large one may not be real."], "caution": "Some of these results are doubtful; see the notes after them.", "values": {"magnetic_order": "ferromagnetic", "kind_of_order_is_decided_in_this_method": true, "net_moment_μB_per_formula_unit": 59.57, "magnetisation_T": 1.6, "site_moments_μB": {"Yb": 0.3, "Fe1": 2.62, "Fe2": 2.61, "Fe3": 2.89, "Fe4": 2.71}, "spin_polarisation_at_fermi_level_percent": -79, "with_spin_orbit": {"sizes_of_spin_moments_μB": {"Yb": 0.2, "Fe": {"from": 2.61, "to": 2.88}}, "net_spin_moment_μB_per_formula_unit": 58.73}, "without_it_on_the_same_k_points": {"sizes_of_spin_moments_μB": {"Yb": 0.29, "Fe": {"from": 2.61, "to": 2.88}}, "net_spin_moment_μB_per_formula_unit": 59.39}, "list_of_orders": [{"order": "parallel spins", "energy_meV_per_magnetic_atom": 0}, {"order": "spins opposed in none of the Fe2–Fe4 pairs at 2.46 Å, all of the Fe1–Fe3 pairs at 2.53 Å, none of the Fe3–Fe4 pairs at 2.60 Å and all of the Fe1–Fe2 pairs at 4.25 Å", "energy_meV_per_magnetic_atom": 41}, {"order": "spins opposed in 1/4 of the Fe2–Fe4 pairs at 2.46 Å, none of the Fe1–Fe3 pairs at 2.53 Å, 1/4 of the Fe3–Fe4 pairs at 2.60 Å and none of the Fe1–Fe2 pairs at 4.25 Å", "energy_meV_per_magnetic_atom": 88}, {"order": "spins opposed in all of the Fe2–Fe4 pairs at 2.46 Å, none of the Fe1–Fe3 pairs at 2.53 Å, all of the Fe3–Fe4 pairs at 2.60 Å and none of the Fe1–Fe2 pairs at 4.25 Å", "energy_meV_per_magnetic_atom": 277}]}, "structure": {"cell": {"a": 12.016}, "sites": [["Yb", "24e", 0.2909, 0, 0], ["Fe", "4a", 0, 0, 0], ["Fe", "24d", 0, 0.25, 0.25], ["Fe", "32f", 0.1216, 0.1216, 0.1216], ["Fe", "32f", 0.3241, 0.3241, 0.3241]], "relaxed_in": "r²SCAN", "starting_structure": "a measured one from the Crystallography Open Database"}, "ground_state": {"method": "r²SCAN", "program": "dft", "energy_above_hull_meV_per_atom": 68}, "notes_on_the_results": {"notes": ["By their coarse meshes of k-points, the list's energies can be several meV off.", "The polarisation is averaged over about 0.1 eV, and is negative since it favours the minority spin.", "This is the lowest state found from 15 collinear starts. The list's distances and energies, per Fe, are from rougher runs with fewer k-points, on the structure relaxed from parallel spins. With the two compared states relaxed and with the full k-points, the best other state lies 39 meV per Fe higher. The list leaves out further states, from +197 up."]}}